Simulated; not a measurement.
{"formula": "Sc4HfCo5", "space_group": "P4/mmm", "property": "orbital make-up of the electronic states", "method": {"name": "r²SCAN, with Löwdin's projections of the states", "program": "our DFT code", "known_error": "In our tests on 61 crystals, our DFT code and VASP agreed within 0.05 eV on a centre and 1 point on a share nine times in ten, but another choice of orbitals often changes a share by 10 to 60% of itself, and typically moves a centre by 0.1 eV, or by 0.3 for an early metal's d and 0.7 for a metal's p."}, "notes": ["Our DFT code projects the states on free atoms' orbitals, made orthogonal by Löwdin's method, and our own script averages over energy, so counts and shares are approximate.", "A shell's centre is the mean energy of the middle 80% of its filled states, over all its element's atoms, and its marks are the means around their 10% and 90% points. Its count includes its share of the bonds, so a formally empty shell has one too.", "Energies are from the Fermi level, and states are counted down to −12 eV, or −17 for Sc 3d and Hf 5d. A shell may have gaps between its marks, so its centre is a mean and needn't be a level. Weight in a distant band can pull a mark far out, and the centre too.", "Densities of states are of both spins, and are converged to about 5%, except beside narrow peaks and in dips. Those at the Fermi level are averaged over about 0.1 eV, so beside a steep edge they take in its tail.", "The rest of the states lies in shells that aren't named, such as most elements' outer s, or in no orbital, as between the atoms. Most metals' empty p shells aren't projected on, so their neighbours' counts and shares take in part of that weight.", "The d shell of Sc is wide enough to take in part of the neighbours' states, so its weight in the filled states and at the Fermi level can be too high.", "These states are calculated without spin–orbit coupling, which would split Hf 5d.", "The remaining notes are on the crystal's structure and ground state.", "r²SCAN puts the magnetic metals Cr, Fe and Co too low in energy beside many of their compounds, so one that has been made can seem unstable, most of all where that element is among its competing phases.", "r²SCAN can give a metal moments that are too large, or that the real one lacks, and can choose the wrong order."], "values": {"filled_shells": {"Sc 3d": {"electrons_per_atom": 2.0, "centre_eV": -1.68, "lower_mark_eV": -3.3, "upper_mark_eV": -0.5}, "Hf 5d": {"electrons_per_atom": 3.2, "centre_eV": -2.5, "lower_mark_eV": -4.1, "upper_mark_eV": -0.8}, "Co 3d": {"electrons_per_atom": 7.9, "centre_eV": -1.73, "lower_mark_eV": -2.9, "upper_mark_eV": -0.7}}, "states_at_the_fermi_level_per_eV_per_atom": 0.35, "mean_states_per_eV_per_atom_in_ranges_from_the_fermi_level": {"−1.5 to 0 eV": 1.5, "−0.3 to 0 eV": 0.38, "0 to 0.3 eV": 0.34, "0 to 1.5 eV": 0.44}, "shares_at_the_fermi_level_percent": {"Sc 3d": 30, "Co 3d": 22, "Hf 5d": 11, "the rest": 37}, "states_at_the_fermi_level_per_eV_per_atom_of_its_element": {"Sc 3d": 0.27, "Hf 5d": 0.37, "Co 3d": 0.16}}, "structure": {"cell": {"a": 3.144, "c": 15.736}, "sites": [["Sc", "2g", 0, 0, 0.2019], ["Sc", "2g", 0, 0, 0.4005], ["Hf", "1a", 0, 0, 0], ["Co", "1d", 0.5, 0.5, 0.5], ["Co", "2h", 0.5, 0.5, 0.096], ["Co", "2h", 0.5, 0.5, 0.2993]], "relaxed_in": "r²SCAN", "starting_structure": "a calculated one from the Open Quantum Materials Database"}, "ground_state": {"method": "r²SCAN", "program": "our DFT code", "energy_above_hull_meV_per_atom": 5, "magnetic_order": "ferromagnetic"}, "notes_on_the_results": {"notes": ["Within 1.5 eV of the Fermi level the density of states, per eV and atom and averaged over about 0.1 eV, is highest (2.49) at the lower end of that range. Within 1.5 eV of the Fermi level it is lowest (0.32) at +0.50 eV."]}, "run_times": {"this_property": ["Our DFT code, r²SCAN single point with density of states (10 atoms, 363 k-points, 2,205-point k-mesh for the density of states, spin-polarised): 44 s on 16 vCPUs (AMD EPYC)."]}}